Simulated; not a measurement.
{"formula": "OsSe2", "space_group": "Pa-3", "property": "Mössbauer parameters", "of": {"nucleus": "189Os"}, "method": {"name": "r²SCAN", "program": "dft", "known_error": "These runs use's own PAW data, which differ from the ground state's."}, "notes": ["The parameters are for atoms at rest. Velocities are for the γ ray of 36.2 keV. The coupling is eQVzz, for the ground level's tabulated quadrupole moment Q of +860 mb (Stone, IAEA, INDC(NDS)-0833, 2021).", "The isomer shift is against a source of ¹⁸⁹Ir, from the density at the nucleus by a straight line that is fitted to the measured shifts of 5 sites. So few sites, none of them in an alloy, make the known error itself unsure, and three of them are complex ions, which we calculated in salts of our own choice. We haven't compared this nucleus's calculated couplings with measured ones.", "Spin–orbit coupling is left out, which can move the gradients at and beside Os. In our tests it moved some heavy elements' by next to nothing, and Bi's in Bi₂Se₃ by over half."], "caution": "The crystal's structure or ground state is in some doubt; see the notes after the results.", "structure": {"cell": {"a": 5.976}, "sites": [["Os", "4a", 0, 0, 0], ["Se", "8c", 0.3784, 0.3784, 0.3784]], "relaxed_in": "r²SCAN", "starting_structure": "a measured one from the Crystallography Open Database"}, "values": {"sites": {"Os": {"isomer_shift_mm_per_s": 1.13, "quadrupole_coupling_mm_per_s": -7.04, "Vzz_1e21_V_per_m2": -9.88, "asymmetry": 0, "Vzz_axis": "along ⟨111⟩"}}}, "ground_state": {"method": "r²SCAN", "program": "dft", "energy_above_hull_meV_per_atom": 0, "magnetic_order": "none"}, "notes_on_the_results": {"notes": ["By Löwdin's projections in the DFT code, Os's d orbitals hold 7.20 electrons, and dxy + dx²−y² − (dxz + dyz)/2 − dz² is −0.25, with z along the axis of Vzz. These counts move charge from anions to cations, so they compare only between sites with like neighbours, and to about 0.03 electron. A positive imbalance makes Vzz more positive, but uneven p orbitals, which aren't counted, often outweigh it.", "The remaining notes are on the crystal's structure and ground state.", "The ground state's bands, in r²SCAN, touch or overlap only slightly, and that functional can close a real gap."]}, "run_times": {"this_property": ["r²SCAN single point with electric field gradients (12 atoms, 864 k-points): 60 s on 4 vCPUs (Intel Xeon).", "r²SCAN single point with electric field gradients on a coarser k-mesh as a check (12 atoms, 432 k-points): 39 s on 4 vCPUs (Intel Xeon).", "r²SCAN single point (12 atoms, 432 k-points): 19 s on 4 vCPUs (AMD EPYC).", "Together these used 7.9 vCPU-minutes."]}}